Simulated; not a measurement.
{"formula": "K2Li2NpS4", "space_group": "C2/m", "property": "electric field gradients and quadrupole couplings", "method": {"name": "r²SCAN", "program": "dft", "known_error": "In our tests on 74 crystals, none a known magnet or with a U, 83 quadrupole couplings lay typically 10% from the measured ones, but small ones can be far off, and in four salts with nearly degenerate d orbitals Fe's Mössbauer splittings were mostly 1.6 to 3 times too large."}, "notes": ["The gradients are for atoms at rest. Vzz is the tensor's principal value of largest size. A coupling is the size of eQVzz/h, for the isotope's tabulated quadrupole moment Q (Stone, IAEA, INDC(NDS)-0833, 2021). A site's number counts its element's sites in the structure's order.", "Spin–orbit coupling is left out, which can move the gradients at and beside Np. In our tests it moved some heavy elements' by next to nothing, and Bi's in Bi₂Se₃ by over half.", "The gradients are those of the magnetic state, whose order, uneven filling of the orbitals or slight distortion can give a site a gradient or an asymmetry that the structure's symmetry forbids. Where it makes a site's atoms differ, the largest is given. An NQR line leaves out the hyperfine field of that order, which would split it.", "The remaining notes are on the crystal's structure and ground state.", "A partly filled 5f shell has several states in r²SCAN, and a calculation can end in one that is up to 0.1 eV per atom above the lowest, with another gap and another ranking of the magnetic orders.", "The ground state's moments on neptunium are the spins alone, without the orbital moments that spin–orbit coupling brings. The real moments on neptunium, and their order, may be quite different, or they may vanish.", "r²SCAN puts the filled 5f levels of neptunium too high and the empty ones too low, so the real gap may be much wider than r²SCAN's.", "r²SCAN can choose the wrong magnetic order, or give one to a crystal that really has none."], "caution": "The crystal's structure or ground state is in some doubt; see the notes after the results.", "values": {"sites": {"K": {"Vzz_1e21_V_per_m2": -0.66, "asymmetry": 0.22, "isotope": "39K", "quadrupole_coupling_size_MHz": 0.961, "highest_NQR_line_MHz": 0.484}, "Li": {"Vzz_1e21_V_per_m2": -0.039, "asymmetry": 0.42, "Vzz_axis": "along b", "isotope": "7Li", "quadrupole_coupling_size_MHz": 0.037, "highest_NQR_line_MHz": 0.019}, "Np": {"Vzz_1e21_V_per_m2": null}, "S1": {"Vzz_1e21_V_per_m2": -1.21, "asymmetry": 0.5, "isotope": "33S", "quadrupole_coupling_size_MHz": 2.03, "highest_NQR_line_MHz": 1.06}, "S2": {"Vzz_1e21_V_per_m2": 1.17, "asymmetry": 0.41, "isotope": "33S", "quadrupole_coupling_size_MHz": 1.97, "highest_NQR_line_MHz": 1.01}}}, "structure": {"cell": {"a": 14.724, "b": 4.074, "c": 7.466, "beta": 110.46}, "sites": [["K", "4i", 0.1382, 0, 0.5622], ["Li", "4i", 0.3169, 0, 0.0109], ["Np", "2a", 0, 0, 0], ["S", "4i", 0.195, 0, 0.1689], ["S", "4i", 0.4824, 0, 0.2307]], "relaxed_in": "r²SCAN", "starting_structure": "a calculated one from the Alexandria database"}, "ground_state": {"method": "r²SCAN", "program": "dft", "energy_above_hull_meV_per_atom": null, "magnetic_order": "ferromagnetic", "kind_of_order_is_decided_in_this_method": false}, "notes_on_the_results": {"notes": ["In 10²¹ V/m², Vzz comes out as +16.4 (asymmetry 0.32) at Np. That isn't given as a value, since the f shell may be partly filled, and this calculation can't be relied on for which of its orbitals are filled.", "The remaining notes are on the crystal's structure and ground state.", "The magnetic order is undecided, since the lowest states are too close to rank with confidence.", "The gap can differ in other magnetic orders that lie close in energy.", "The f electrons can settle in several states here, and a plain start needn't reach the lowest. So after a first relaxation and search of the magnetic orders, the DFT code searched for it, on coarse settings and with no symmetry imposed. The r²SCAN structure and order were then found again, starting from that search's orbitals. A lower state may still exist, as in a larger cell. The crystal isn't compared with competing phases, since their orbitals weren't searched in that way. The ground state wasn't run with spin–orbit coupling."]}, "run_times": {"this_property": ["r²SCAN single point with electric field gradients (9 atoms, 200 k-points, spin-polarised): 68 s on 4 vCPUs (Intel Xeon)."]}}